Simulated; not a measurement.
{"formula": "Ag2CuTaTe4", "space_group": "P-42m", "property": "band gap under pressure", "method": {"name": "r²SCAN+rVV10, from cells of slightly less and more volume with the shape and atoms relaxed, at 0 K", "program": "dft", "known_error": "In our tests of r²SCAN on nine mostly stiff crystals without moments, the gap's dE/d ln V was on average 1.0 eV from the measured one and its dE/dP 7 meV per GPa, though a soft crystal's error per GPa can be many times that."}, "notes": ["The slopes leave out spin–orbit coupling, which can change them.", "The remaining notes are on the crystal's structure and ground state.", "r²SCAN+rVV10 puts Cu's and Ag's filled d levels too high, so such a compound's gap is typically 0.6 to 1.1 eV too narrow, and can close."], "caution": "Some of these results are doubtful; see the notes after them.", "values": {"gap_slope_with_pressure_meV_per_GPa": -52.6, "gap_slope_with_log_volume_eV": 1.41, "least_direct_gap_slope_with_log_volume_eV": 0.61, "hydrostatic_bulk_modulus_GPa": 26.9}, "structure": {"cell": {"a": 6.309, "c": 5.967}, "sites": [["Ag", "2e", 0.5, 0, 0], ["Cu", "1b", 0.5, 0.5, 0.5], ["Ta", "1d", 0.5, 0.5, 0], ["Te", "4n", 0.2587, 0.2587, 0.2683]], "relaxed_in": "r²SCAN+rVV10", "starting_structure": "a calculated one, made by putting other elements into a structure from the Materials Project or the Crystallography Open Database and relaxing it with the learned potential PET-OMat"}, "ground_state": {"method": "r²SCAN+rVV10", "program": "dft", "energy_above_hull_meV_per_atom": 0, "band_gap_eV": 1.29, "band_gap_with_spin_orbit_eV": 1.21, "magnetic_order": "none"}, "notes_on_the_results": {"notes": ["With 2% less and more volume (steps of 0.02 in ln V), and the shape and atoms relaxed, the pressure changes by +0.56 and −0.52 GPa, which is a bulk modulus of 26.9 GPa. Each 1% of volume changes a by 0.36% and c by 0.29%.", "The r²SCAN+rVV10 gap changes by −30 meV when squeezed and by +26 meV when stretched, so dE/d ln V is 1.41 eV and dE/dP is −52.6 meV per GPa.", "The least direct gap changes by −12 meV when squeezed and by +12 meV when stretched, so its dE/d ln V is 0.61 eV and its dE/dP is −22.7 meV per GPa.", "A slope of under 1 eV in the volume is within the method's error, so even its sign is unsure."]}, "run_times": {"this_property": ["r²SCAN+rVV10 relaxation in a fixed cell, 5 runs (8 atoms, 180 k-points): from 8 s (1 step) to 35 s (2 steps) on 16 vCPUs, summing to 89 s.", "r²SCAN+rVV10 single point with band energies, 3 runs (8 atoms, 36 k-points, bands at 55 k-points): 25 to 27 s each on 4 vCPUs (AMD EPYC), summing to 78 s.", "Together these used 29 vCPU-minutes."]}}